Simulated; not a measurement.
{"formula": "VFePd2", "space_group": "P4/mmm", "property": "optical response and colour of a metal", "method": {"name": "r²SCAN", "program": "dft", "known_error": "In our tests on 21 metals, its reflectance near 633 nm missed the measured one by 4 percentage points in the median, but by 19 to 28 in copper, TiN and AuAl₂, and in an earlier test by 38 in VN."}, "notes": ["The spectrum is that of independent particles, without local fields or spin–orbit coupling. The free electrons' damping isn't calculated, but taken as 0.1 eV. The transitions between bands are smeared by 0.1 eV, and their lifetimes, which would smooth peaks and dips, are left out.", "A reflectance is a flat surface's at normal incidence, and the colour is that of its mirror reflection in daylight. They and ε are means over polarisations. The film is free-standing and has that mean ε, and the sunlight is AM1.5G. The sphere is far smaller than the wavelength, and a value for a range is a mean over photon energy.", "These are the figures of the magnetic order that is given, and can change much with that order. The plasma energy and colour can be far off if the moments are false.", "The lowest plasmon is taken as the first energy at which ε₁ rises through zero with an ε₂ under 2, or under 5 if that zero is sharp. The strongest peak of energy loss can lie far higher. Over 8 eV ε₁ often grazes zero, so the plasmon can be many eV wide, and another zero could have counted. Its energy hasn't been tested against measurement.", "The remaining notes are on the crystal's structure and ground state.", "r²SCAN puts the magnetic metals Cr, Fe and Co too low in energy beside many of their compounds, so one that has been made can seem unstable, most of all where that element is among its competing phases.", "r²SCAN can give a metal moments that are too large, or that the real one lacks, and can choose the wrong order."], "structure": {"cell": {"a": 3.833, "c": 3.818}, "sites": [["V", "1a", 0, 0, 0], ["Fe", "1c", 0.5, 0.5, 0], ["Pd", "2e", 0, 0.5, 0.5]], "relaxed_in": "r²SCAN", "starting_structure": "a calculated one from the Alexandria database"}, "values": {"unscreened_plasma_energy_of_free_electrons_eV": 3.61, "least_unscreened_plasma_energy_over_polarisations_eV": 3.42, "polarisation_of_plasmon_and_onset": "along c", "lowest_plasmon_eV": 10.23, "interband_onset_eV": null, "reflectance_percent": {"450 nm": 63, "550 nm": 65, "633 nm": 64, "650 nm": 64}, "permittivity_at_633_nm": {"ε1": -1.4, "ε2": 38}, "interband_ε2": {"0.5 eV": 39, "0.75 eV": 47, "1 eV": 41, "1.25 eV": 39, "1.5 eV": 44, "2 eV": 38, "3 eV": 15, "5 eV": 7.1}, "plasmonic_quality_−ε1/ε2_at_633_nm": 0.04, "colour_CIELAB": {"L*": 84, "a*": -1, "b*": 1, "C*": 1}, "sunlight_absorbed_by_an_opaque_piece_percent": 37, "daylight_through_a_10_nm_film_percent": 12, "width_of_hyperbolic_range_eV": 0.0, "absorption_of_a_small_sphere_in_water_um2_per_um3": {"400 to 700 nm": 10, "700 to 1350 nm": 3.0}, "mean_interband_ε2_from_800_to_2500_nm": 42}, "ground_state": {"method": "r²SCAN", "program": "dft", "energy_above_hull_meV_per_atom": 5, "magnetic_order": "ferrimagnetic"}, "notes_on_the_results": {"notes": ["The free electrons' plasma energy is 3.61 eV (3.4 across c and 4.0 along c). The plasmon is given for light polarised along c, where the crystal conducts best. That polarisation's ε₁ first rises through zero at 0.71 eV, but with an ε₂ of 30 that is too damped to count as a plasmon. The lowest zero that is sharp, or has little loss, is the plasmon at 10.23 eV.", "Up to 8 eV, the mean ε₂ of the transitions between bands has local peaks of 48 at 0.8 eV and 44 at 1.5 eV. For light polarised along c, the ε₂ of the transitions between bands is already over 1 at 0.3 eV, the lowest energy that is looked at, so no onset is given. A clear window, in which it stays under 1 just above the plasmon, is looked for only where the plasmon lies under 5 eV.", "At 633 nm, by axis, ε is −2.9 + 40i across c and 1.7 + 36i along c. Depending on the polarisation, it reflects 65% across c and 62% along c, a contrast of 3 points.", "The absorption of a small sphere of it in water has no strong, clear peak between 0.5 and 5 eV, but rises to 74 μm² per μm³ by 5 eV. The sphere's plasmon needs ε₁ near −3.5 and a small ε₂.", "From 0.42 eV to 0.71 eV, ε₁ is negative for one polarisation and positive for another, and that is the widest of several such stretches. But to count as hyperbolic it has to be larger in size than ε₂ in both, and no such range is 0.05 eV wide. Within that stretch it comes nearest at 0.57 eV, where ε is 24 + 52i across c and −16 + 36i along c."]}, "run_times": {"this_property": ["r²SCAN single point with independent-particle optics (4 atoms, 3,456 k-points, 73 bands, k·p interpolation between the k-points, spin-polarised): 3.1 min on 4 vCPUs (Intel Xeon)."]}}